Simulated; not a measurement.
{"formula": "BaSr3Zr4O12", "space_group": "Pm", "property": "Seebeck coefficient against doping and temperature", "of": {"carriers": "holes"}, "method": {"name": "Boltzmann equation at a constant relaxation time, on HSE06's bands with spin–orbit coupling, as our own script fitted them to its levels and r²SCAN's", "program": "The DFT code and BoltzTraP2 26.3.1", "known_error": "In our only tests with gaps over 1 eV in r²SCAN, on three oxides and TiCoSb, whose gaps reach 2.2 eV, it fell short of all 14 measured coefficients, typically by a third. Our checks add no k-points between the lines that a note describes, so a value can occasionally be off by several times what they show, above all where many bands cross near an edge, as in a supercell."}, "notes": ["Each mass is that of one parabolic band with as many holes and the same conductivity or Seebeck coefficient.", "The values without an axis are for grains of all orientations side by side. In so low a symmetry the axes are the conductivity's principal ones, which are found anew at each doping and temperature.", "While one sign of carrier conducts, the coefficient depends on how the relaxation time changes with energy, and not on its length. The second set of values has scattering in proportion to the density of states, which in doped crystals missed measurements by more, nearly always falling short, and sometimes had the wrong sign.", "Doping only moves the Fermi level in the static crystal's bands, which is crude at 10²¹ per cm³. Phonon drag and polarons are left out, and whether the crystal can be so doped or so heated isn't calculated.", "The remaining notes are on the crystal's structure and ground state.", "The gap in r²SCAN is typically 20 to 30% too narrow, by our tests."], "caution": "Some of these results are doubtful; see the notes after them.", "values": {"net_doping_per_cm3": [1e+18, 1e+19, 1e+20, 1e+21], "seebeck_coefficient_microvolt_per_K": {"300 K": [753, 555, 359, 180], "600 K": [837, 639, 441, 245], "900 K": [877, 678, 480, 283]}, "seebeck_coefficient_with_scattering_by_density_of_states_microvolt_per_K": {"300 K": [672, 474, 278, 116], "600 K": [781, 583, 386, 199], "900 K": [837, 638, 441, 247]}, "seebeck_coefficient_by_axis_microvolt_per_K": {"best conducting": {"300 K": [740, 542, 346, 167], "600 K": [818, 619, 421, 225], "900 K": [859, 660, 462, 266]}, "second": {"300 K": [744, 545, 349, 169], "600 K": [829, 631, 433, 238], "900 K": [871, 672, 474, 277]}, "third": {"300 K": [821, 622, 425, 232], "600 K": [884, 685, 487, 286], "900 K": [908, 710, 511, 311]}}, "conductivity_over_relaxation_time_1e18_per_ohm_m_s": {"300 K": [0.008, 0.08, 0.8, 7.8], "600 K": [0.0072, 0.072, 0.72, 7.0], "900 K": [0.0063, 0.063, 0.63, 6.2]}, "conductivity_over_relaxation_time_by_axis_1e18_per_ohm_m_s": {"best conducting": {"300 K": [0.011, 0.11, 1.1, 10], "600 K": [0.0087, 0.087, 0.86, 8.2], "900 K": [0.007, 0.07, 0.7, 6.7]}, "second": {"300 K": [0.0094, 0.094, 0.94, 8.9], "600 K": [0.0078, 0.078, 0.78, 7.5], "900 K": [0.0067, 0.067, 0.67, 6.5]}, "third": {"300 K": [0.0035, 0.035, 0.36, 4.3], "600 K": [0.005, 0.05, 0.5, 5.2], "900 K": [0.0053, 0.053, 0.53, 5.4]}}, "fermi_level_below_the_valence_band_top_eV": {"300 K": [-0.16, -0.1, -0.03, 0.04], "600 K": [-0.38, -0.26, -0.14, -0.01], "900 K": [-0.61, -0.44, -0.26, -0.07]}, "conductivity_mass_in_electron_masses": {"300 K": [3.5, 3.5, 3.5, 3.6], "600 K": [3.9, 3.9, 3.9, 4.0], "900 K": [4.4, 4.4, 4.5, 4.5]}, "seebeck_mass_in_electron_masses": {"300 K": [7.5, 7.5, 7.5, 8.0], "600 K": [7.2, 7.2, 7.1, 7.0], "900 K": [6.5, 6.5, 6.5, 6.4]}, "highest_power_factor_over_relaxation_time_1e10_W_per_m_K2_s": {"300 K": 25, "600 K": 42, "900 K": 50}, "doping_at_that_power_factor_per_cm3": {"300 K": 1e+21, "600 K": 1e+21, "900 K": 1e+21}, "seebeck_coefficient_at_that_power_factor_microvolt_per_K": {"300 K": 180, "600 K": 245, "900 K": 283}, "gap_of_these_bands_eV": 5.12}, "structure": {"cell": {"a": 5.845, "b": 8.259, "c": 5.862, "beta": 90.18}, "sites": [["Ba", "1a", 0.0002, 0, 0.0014], ["Sr", "1a", 0.4896, 0, 0.4873], ["Sr", "1b", 0.4981, 0.5, 0.5337], ["Sr", "1b", 0.9905, 0.5, 0.0411], ["Zr", "2c", 0.4952, 0.2531, 0.0117], ["Zr", "2c", 0.9963, 0.2524, 0.5154], ["O", "1a", 0.5437, 0, 0.0366], ["O", "1a", 0.9279, 0, 0.5099], ["O", "1b", 0.064, 0.5, 0.5087], ["O", "1b", 0.4231, 0.5, 0.9853], ["O", "2c", 0.2226, 0.2294, 0.2386], ["O", "2c", 0.2803, 0.2126, 0.7285], ["O", "2c", 0.7212, 0.2909, 0.2878], ["O", "2c", 0.7764, 0.2862, 0.7926]], "relaxed_in": "r²SCAN", "starting_structure": "a calculated one from the Materials Project"}, "ground_state": {"method": "r²SCAN", "program": "dft", "energy_above_hull_meV_per_atom": 9, "magnetic_order": "none"}, "notes_on_the_results": {"notes": ["The bands are r²SCAN's, corrected by a fit to HSE06's own levels at 39 k-points. Near the edges the fit misses a point that is left out of it by about 3 meV, on average.", "The bands have a gap of 5.12 eV, against a gap of 4.12 eV in r²SCAN with spin–orbit coupling.", "Within 0.3 eV of their top, the valence bands have maxima at the zone-boundary point k = (0.5, 0, −0.5) (one valley), at the zone-boundary point k = (0.5, 0, −0.5) (one valley, 0.05 eV lower), at the zone-boundary point k = (0, 0.5, 0) (one valley, 0.07 eV lower), at Γ (one valley, shared by 2 bands, 0.12 eV lower) and further off at other points. Here k is in the reciprocal axes of the conventional cell. Valleys with a barrier of under 15 meV between them count as one. Where two bands cross, the interpolation can make the crossing look like a valley.", "The sums count the calculated bands' states within 1.2 eV of the band edges, with BoltzTraP2's limit on the Fermi function's argument (fd._FD_XMAX) set to 60. For the second set, our script finds the mean squared velocity at each energy in bins of 0.005 meV, on up to eight randomly shifted k-meshes.", "BoltzTraP2 interpolated the bands from 866 k-points that symmetry leaves distinct, and misses further points near the edges by about 1 meV. The crystal's lattice planes lie up to 8.3 Å apart, so each k-point near a band edge was put on a line of 12 across the zone, at right angles to those planes. As a check, the sums were repeated with lines of half as many, and with a Fourier series that is smoother from one line to the next, each time with other random shifts. That changes the given tables of Seebeck coefficients and conductivities by 2% or less, with a coefficient's size taken as at least 86 μV/K and at most 500.", "The highest power factor is sought among the dopings of 10¹⁷ to 10²¹ per cm³ that give the coefficient the carriers' own sign, and leave the Fermi level within 0.5 eV of the gap. At 300, 600 and 900 K it is still rising at one of those limits."]}, "run_times": {"this_property": ["r²SCAN+SOC single point with band energies, 8 runs (20 atoms, 36 k-points): from 19 s (bands at 9 k-points) to 2.2 min (bands at 77 k-points) on 16 vCPUs, summing to 9.7 min.", "Gaussian-process model of a hybrid's correction to the bands, 3 runs: 2 s each on 4 vCPUs (AMD EPYC), summing to 6 s.", "HSE06+SOC single point with band energies, 3 runs (20 atoms, 16 k-points, light settings): from 3.3 min (bands at 9 k-points) to 4.1 min (bands at 12 k-points) on 32 vCPUs (Intel Xeon), summing to 11 min.", "r²SCAN+SOC single point with band energies, 7 runs (20 atoms, 36 k-points): from 2.1 min to 8.7 min (both of those: bands at 80 k-points) on 16 vCPUs (Intel Xeon), summing to 29 min.", "BoltzTraP2, band interpolation and Boltzmann transport, 3 runs (20 atoms, 44 bands): from 51 s to 74 s (both of those: 866 irreducible k-points) on 4 vCPUs (AMD EPYC), summing to 3.1 min.", "BoltzTraP2, band interpolation and search for valleys (20 atoms, 44 bands, 311 irreducible k-points): 6 s on 4 vCPUs (AMD EPYC).", "Together these used 16 vCPU-hours."]}}